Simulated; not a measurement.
{"material": "amorphous SiO₂/largely crystalline HfO₂ with an oxide layer of 75% Ho and 25% Ba", "family": "dipole layers between amorphous silica and largely crystalline hafnia", "design": {"dopant": "Ba", "codopant": "Ho", "share": 75}, "added_cations_1e14_per_cm2": {"Ba": 1.81, "Ho": 5.44}, "method": "Learned potentials made this structure. NEP89 quenched the two films, and PET-MAD relaxed them, and then, with every mass set to 25 u, melted the middle of the stack at 5000 K, held it at 3200 K for 4.5 ps, cooled it to 1400 K in 9 ps and then to 100 K, and relaxed it. r²SCAN in our DFT code at 500 eV (PAW, Γ point, dipole correction) then relaxed it for up to 12 steps, towards 0.12 eV/Å. Atoms tagged 0 stayed where the potentials put them, and those tagged 2 moved as one body. The undoped stacks' and crystalline oxides' values were calculated beforehand in our DFT code, with the same PAW files. A threshold shift is the vacuum step of a blank, which is the same stack with a layer of HfO₂, less this stack's. The learned potential is poor for open 4f shells, so it melted Y in place of Ho, and only the DFT relaxation tells the two apart. There Ho is trivalent, with its 4f electrons held in the core, so their levels are left out of the gap.", "check_against_measurements": "This method missed its check: for six elements, differences between mean shifts were 0.32 V off, where 0.25 was allowed and predicting no change gives 0.44. That supports a large change's direction, and not its size. The other quantities are unchecked. No measured shift was compared for Ba. No measured shift was compared for Ho.", "limits": "There is no silicon channel, gate metal or fixed charge, and the layer was put at the interface by hand. The potentials have no explicit long-range electrostatics. PET-MAD's energies favour large dipoles more than r²SCAN's do, so it probably exaggerates differences between layers. The slab's free faces can set its gap. The melt's height is fixed by an assumed volume for each oxide, which the added thickness mostly repeats.", "note": "This is one small glass. Its step scatters from glass to glass by 0.6 to 1.2 V, depending on the layer, so only the mean of many is a prediction. A state's shares are as our DFT code divides it among the atoms, and another division would give other shares.", "caution": "Some of these results are doubtful; see the notes after them.", "zero_of_the_shifts": "The blank only adds HfO₂ to HfO₂, which should shift nothing, yet its vacuum step lies 0.26 ± 0.05 V from that of the stack with no layer, for an unknown cause. So the zero of these shifts is unsure by about that much, and those from the blank were mostly more negative than the measured ones.", "threshold_shift_of_all_cells_V": {"mean": -0.553, "standard_error": 0.078, "cells": 128, "mean_from_the_stack_with_no_layer": -0.289}, "r2SCAN": {"vacuum_step_hafnia_less_silica_eV": 0.129, "slab_gap_eV": 3.808, "highest_filled_state_shares": {"O": 0.96, "Si": 0.0, "Hf": 0.04, "Ho": 0.0, "Ba": 0.0}, "lowest_empty_state_shares": {"O": 0.63, "Si": 0.28, "Hf": 0.01, "Ho": 0.05, "Ba": 0.02}, "threshold_shift_V": -1.97, "largest_force_left_eV_per_angstrom": 0.116, "dopants": {"Ba": {"effective_coordination_number": 6.47, "oxygen_bond_angstrom": 2.809, "share_of_its_oxygens_on_Si": 0.56, "share_of_its_oxygens_on_Hf": 0.56}, "Ho": {"effective_coordination_number": 5.34, "oxygen_bond_angstrom": 2.246, "share_of_its_oxygens_on_Si": 0.52, "share_of_its_oxygens_on_Hf": 0.52}}, "Si_O_Si_bridges": 41, "oxygens_on_one_Si": 14, "O_O_bonds": 0}, "structure_from_the_learned_potentials": {"cell_angstrom": [10.5, 10.5, 29.0], "elements": "O Si O Si O O Si Si O Si O Si O O O O Si O O O O Si Si O O O Si O O O O O Si O O O O Si O O O O Si O O Si Si Si O O O Si O O Si O O O O O O Si Si O O O O O Si Si Si Si O Hf O O Hf O O O Hf Hf O O O Hf O Hf O Hf O O Hf O O O O Hf O O O O O Hf Hf O O Hf Hf O O Hf Hf O Hf O O Hf O O O O O O O O Hf O Hf O Hf O O O O O O Hf O O O Hf Hf Hf O O O O O O Ho O Ho Ho O Ba Ho O O Ho Ho Ba O", "tags": "0011100001111100010101111001100101010111011010111111001101100000000000111122222221121211112122221211111121212222222221211112222111221212111121111111111111111111111", "positions_angstrom": [[10.264, 2.8, 5.346], [2.263, 7.018, 6.89], [8.661, 7.851, 14.173], [7.33, 1.9, 10.373], [4.434, 8.974, 9.93], [3.798, 2.827, 8.135], [10.419, 5.594, 7.385], [8.931, 3.667, 5.854], [3.517, 6.931, 5.887], [3.644, 7.832, 14.818], [6.14, 2.72, 9.602], [4.504, 2.56, 9.556], [6.707, 0.3, 10.436], [4.232, 1.011, 9.974], [2.628, 7.058, 8.47], [5.298, 7.05, 7.711], [6.586, 6.3, 8.303], [10.457, 0.28, 13.412], [7.691, 7.498, 8.368], [9.132, 6.497, 10.604], [1.378, 5.684, 6.707], [9.564, 0.898, 14.662], [3.572, 1.971, 14.164], [8.797, 2.304, 9.668], [0.935, 0.181, 11.054], [4.754, 1.205, 6.193], [3.985, 2.627, 6.53], [4.624, 0.93, 14.787], [5.412, 4.25, 17.481], [5.816, 10.239, 8.164], [1.142, 0.468, 5.976], [2.362, 1.17, 13.362], [9.658, 3.0, 8.416], [4.358, 2.79, 12.988], [2.437, 2.69, 5.982], [8.894, 2.276, 14.072], [10.167, 6.987, 8.162], [5.457, 6.318, 11.14], [3.708, 3.538, 10.528], [8.285, 10.462, 15.035], [7.506, 3.908, 5.068], [1.834, 8.409, 10.427], [5.293, 10.326, 9.671], [3.308, 9.922, 7.286], [7.374, 2.166, 11.978], [5.055, 7.336, 6.123], [0.735, 9.53, 9.925], [9.105, 7.468, 9.327], [6.208, 5.79, 9.781], [3.909, 6.215, 14.953], [9.708, 8.922, 9.863], [3.95, 4.037, 12.057], [1.452, 8.335, 6.382], [1.031, 9.946, 8.382], [3.226, 7.825, 9.817], [0.654, 2.618, 11.982], [5.306, 8.948, 5.9], [3.91, 6.707, 10.743], [5.242, 5.005, 12.065], [5.923, 6.235, 5.258], [10.247, 4.506, 8.568], [1.723, 9.815, 6.96], [6.281, 4.722, 5.829], [6.855, 5.044, 7.318], [4.933, 3.802, 5.901], [8.547, 2.899, 7.237], [9.44, 5.187, 6.164], [0.447, 2.175, 7.83], [0.943, 2.064, 6.261], [4.836, 10.209, 6.858], [1.017, 1.138, 12.407], [8.137, 3.251, 13.0], [3.627, 7.556, 20.016], [5.722, 4.293, 19.527], [0.431, 6.392, 23.869], [0.426, 8.834, 23.93], [9.18, 2.446, 23.507], [2.176, 6.441, 21.91], [3.926, 6.391, 23.867], [2.177, 1.194, 21.926], [2.176, 7.687, 23.499], [8.11, 6.367, 18.466], [9.865, 1.756, 18.995], [9.177, 9.166, 22.117], [4.363, 2.655, 19.264], [5.679, 2.446, 23.508], [4.094, 10.147, 20.203], [5.674, 1.144, 19.594], [8.705, 9.927, 17.69], [0.888, 1.306, 17.666], [5.674, 6.445, 21.909], [10.412, 1.433, 15.94], [0.43, 5.029, 22.392], [2.177, 3.912, 22.11], [7.428, 8.834, 23.932], [0.428, 3.591, 23.926], [7.194, 10.349, 20.28], [9.177, 7.69, 23.5], [7.635, 4.971, 20.26], [0.413, 4.77, 20.201], [2.971, 5.376, 17.8], [0.066, 9.071, 15.76], [1.019, 6.639, 15.546], [8.935, 9.668, 19.565], [3.928, 10.281, 22.408], [7.062, 2.647, 19.557], [9.18, 6.442, 21.913], [1.091, 7.917, 17.048], [7.429, 10.282, 22.41], [5.679, 3.917, 22.113], [7.429, 1.149, 23.885], [2.178, 2.444, 23.508], [0.428, 10.281, 22.409], [9.181, 3.912, 22.108], [7.431, 5.028, 22.389], [0.431, 1.147, 23.885], [3.926, 8.832, 23.928], [9.231, 3.524, 19.744], [3.929, 1.146, 23.884], [5.962, 6.312, 18.991], [3.958, 4.945, 20.34], [7.87, 7.953, 19.727], [0.37, 9.81, 20.332], [5.679, 9.17, 22.12], [7.431, 3.591, 23.923], [5.678, 1.198, 21.926], [5.677, 7.688, 23.499], [5.277, 8.653, 18.089], [5.558, 8.12, 19.924], [2.941, 1.28, 17.14], [3.927, 5.028, 22.391], [2.177, 9.167, 22.117], [3.075, 8.212, 16.366], [9.178, 1.193, 21.927], [1.341, 7.428, 19.054], [7.426, 6.394, 23.863], [8.835, 4.477, 18.067], [3.424, 3.208, 17.475], [1.637, 9.829, 18.064], [8.958, 4.176, 11.968], [3.927, 3.589, 23.924], [8.593, 8.585, 16.136], [2.245, 9.105, 19.849], [2.227, 5.71, 19.634], [7.383, 4.335, 13.909], [5.845, 0.887, 17.679], [7.252, 7.037, 16.753], [9.633, 7.407, 17.581], [2.548, 4.714, 12.47], [2.636, 8.226, 13.657], [0.453, 8.052, 13.82], [1.533, 3.153, 18.05], [5.01, 6.595, 16.992], [0.449, 4.704, 11.397], [5.085, 8.58, 14.986], [6.389, 9.844, 13.202], [4.376, 10.179, 16.652], [6.397, 7.333, 11.952], [3.073, 3.154, 15.251], [8.211, 6.178, 12.791], [2.071, 5.093, 14.561], [7.438, 2.658, 16.542], [0.2, 6.007, 13.052]]}, "structure_after_r2SCAN": {"cell_angstrom": [10.5, 10.5, 29.0], "elements": "O Si O Si O O Si Si O Si O Si O O O O Si O O O O Si Si O O O Si O O O O O Si O O O O Si O O O O Si O O Si Si Si O O O Si O O Si O O O O O O Si Si O O O O O Si Si Si Si O Hf O O Hf O O O Hf Hf O O O Hf O Hf O Hf O O Hf O O O O Hf O O O O O Hf Hf O O Hf Hf O O Hf Hf O Hf O O Hf O O O O O O O O Hf O Hf O Hf O O O O O O Hf O O O Hf Hf Hf O O O O O O Ho O Ho Ho O Ba Ho O O Ho Ho Ba O", "tags": "0011100001111100010101111001100101010111011010111111001101100000000000111122222221121211112122221211111121212222222221211112222111221212111121111111111111111111111", "positions_angstrom": [[10.264, 2.8, 5.346], [2.263, 7.018, 6.89], [8.454, 7.909, 13.987], [7.309, 1.902, 10.345], [4.381, 9.014, 9.908], [3.798, 2.827, 8.135], [10.419, 5.594, 7.385], [8.931, 3.667, 5.854], [3.517, 6.931, 5.887], [3.37, 7.875, 14.594], [6.137, 2.731, 9.563], [4.502, 2.593, 9.557], [6.694, 0.304, 10.401], [4.227, 1.044, 9.981], [2.628, 7.058, 8.47], [5.298, 7.05, 7.711], [6.586, 6.3, 8.303], [10.305, 0.322, 13.27], [7.691, 7.498, 8.368], [9.106, 6.498, 10.57], [1.378, 5.684, 6.707], [9.423, 0.925, 14.531], [3.414, 2.009, 14.038], [8.784, 2.281, 9.642], [0.866, 0.23, 10.966], [4.754, 1.205, 6.193], [3.985, 2.627, 6.53], [4.46, 0.978, 14.674], [5.137, 4.272, 17.238], [5.816, 10.239, 8.164], [1.142, 0.468, 5.976], [2.224, 1.194, 13.242], [9.658, 3.0, 8.416], [4.229, 2.82, 12.88], [2.437, 2.69, 5.982], [8.862, 2.371, 13.988], [10.167, 6.987, 8.162], [5.398, 6.327, 11.103], [3.702, 3.623, 10.46], [8.095, 10.538, 14.838], [7.506, 3.908, 5.068], [1.778, 8.418, 10.403], [5.269, 10.348, 9.661], [3.308, 9.922, 7.286], [7.3, 2.163, 11.943], [5.055, 7.336, 6.123], [0.692, 9.54, 9.905], [9.094, 7.477, 9.311], [6.17, 5.771, 9.763], [3.625, 6.257, 14.712], [9.67, 8.935, 9.835], [3.836, 4.108, 12.006], [1.452, 8.335, 6.382], [1.031, 9.946, 8.382], [3.183, 7.859, 9.815], [0.537, 2.665, 11.86], [5.306, 8.948, 5.9], [3.866, 6.739, 10.721], [5.142, 5.06, 12.068], [5.923, 6.235, 5.258], [10.247, 4.506, 8.568], [1.723, 9.815, 6.96], [6.281, 4.722, 5.829], [6.855, 5.044, 7.318], [4.933, 3.802, 5.901], [8.547, 2.899, 7.237], [9.44, 5.187, 6.164], [0.447, 2.175, 7.83], [0.943, 2.064, 6.261], [4.836, 10.209, 6.858], [0.884, 1.186, 12.308], [8.055, 3.287, 12.916], [3.338, 7.547, 19.753], [5.426, 4.31, 19.285], [0.111, 6.419, 23.588], [0.106, 8.861, 23.649], [8.861, 2.473, 23.226], [1.857, 6.468, 21.629], [3.607, 6.418, 23.586], [1.858, 1.221, 21.645], [1.857, 7.714, 23.218], [7.794, 6.372, 18.216], [9.58, 1.835, 18.749], [8.858, 9.193, 21.836], [4.1, 2.668, 19.032], [5.36, 2.473, 23.227], [3.794, 10.156, 19.932], [5.391, 1.154, 19.36], [8.335, 9.984, 17.48], [0.681, 1.35, 17.567], [5.355, 6.472, 21.628], [10.266, 1.393, 15.826], [0.11, 5.056, 22.111], [1.858, 3.939, 21.83], [7.109, 8.861, 23.651], [0.109, 3.618, 23.645], [6.89, 10.332, 20.011], [8.858, 7.717, 23.219], [7.321, 5.0, 19.994], [0.089, 4.8, 19.935], [2.688, 5.424, 17.488], [-0.197, 9.111, 15.578], [0.74, 6.694, 15.36], [8.623, 9.601, 19.33], [3.608, 10.307, 22.127], [6.781, 2.657, 19.301], [8.861, 6.469, 21.632], [0.828, 7.963, 16.864], [7.11, 10.309, 22.129], [5.36, 3.943, 21.832], [7.11, 1.176, 23.604], [1.859, 2.471, 23.227], [0.108, 10.308, 22.128], [8.862, 3.939, 21.828], [7.112, 5.055, 22.108], [0.112, 1.174, 23.604], [3.606, 8.859, 23.647], [8.922, 3.561, 19.515], [3.61, 1.173, 23.602], [5.657, 6.315, 18.726], [3.64, 4.948, 20.053], [7.518, 7.929, 19.502], [0.064, 9.856, 20.033], [5.36, 9.197, 21.84], [7.112, 3.618, 23.642], [5.359, 1.225, 21.645], [5.358, 7.715, 23.218], [4.968, 8.638, 17.839], [5.264, 8.126, 19.685], [2.694, 1.329, 16.914], [3.608, 5.055, 22.11], [1.857, 9.194, 21.836], [2.793, 8.23, 16.138], [8.859, 1.22, 21.646], [1.044, 7.43, 18.834], [7.107, 6.42, 23.582], [8.54, 4.506, 17.816], [3.196, 3.239, 17.249], [1.445, 9.84, 17.833], [8.829, 4.192, 11.831], [3.608, 3.616, 23.643], [8.328, 8.634, 15.962], [1.97, 9.088, 19.628], [1.924, 5.684, 19.337], [7.292, 4.38, 13.799], [5.555, 0.855, 17.458], [6.976, 7.08, 16.503], [9.338, 7.502, 17.432], [2.41, 4.761, 12.366], [2.363, 8.297, 13.446], [0.219, 8.081, 13.687], [1.332, 3.201, 17.918], [4.725, 6.636, 16.753], [0.308, 4.751, 11.318], [4.805, 8.618, 14.786], [6.251, 9.828, 13.092], [4.06, 10.185, 16.461], [6.35, 7.362, 11.858], [2.855, 3.208, 15.059], [8.093, 6.18, 12.714], [1.81, 5.132, 14.436], [7.211, 2.563, 16.421], [0.018, 5.998, 12.975]]}, "notes_on_the_results": {"known_limit": "Where our DFT code holds a lanthanide's 4f shell in the core, it uses pslibrary's PAW files with an added f projector. That projector was set by agreement with VASP, so a repeat in VASP isn't wholly independent. "}, "run_times": ["melt and quench of 2 cells with the learned potential PET-MAD, 64 runs (163 atoms): 2,783 to 5,676 s each on 4 vCPUs (AMD EPYC, Intel Xeon).", "r²SCAN relaxation in our DFT code, 128 runs (163 atoms): 131 to 1,271 s each on 16 vCPUs (AMD EPYC, Intel Xeon).", "HSE06 single point in our DFT code, 4 runs (163 atoms): 660 to 1,453 s each on 16 vCPUs (Intel Xeon)."]}